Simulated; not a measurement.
{"formula": "NaTlMg2F6", "space_group": "P4/mmm", "property": "refractive index and optical absorption", "method": {"name": "r²SCAN by independent particles, moved to HSE06's gap, without excitons, local fields, phonons or spin–orbit coupling", "program": "dft", "known_error": "In our tests on 54 crystals with direct gaps over 1.2 eV, it missed the refractive index measured below the gap by 3% on average, while Abbe numbers were about a quarter too high, and absorption near the edge was often only half the measured."}, "notes": ["If p, d or f levels of Tl form a band edge, spin–orbit coupling mixes them, which can shrink the spread between polarisations.", "The onsets share the error of HSE06's gap. In our tests on ten halides of Tl or Pb, HSE06 without spin–orbit coupling missed the measured gap by 0.3 eV on average, either way.", "In our tests on five halides of Tl or Pb, HSE06's gap with the coupling was 0.4 to 1.0 eV narrower than the measured one.", "The remaining notes are on the crystal's structure and ground state.", "Without spin–orbit coupling, the gap in r²SCAN of a halide of Tl or Pb is typically about 10% too narrow.", "With spin–orbit coupling a gap in r²SCAN is usually too narrow, so it needn't be nearer the real one than the gap without."], "caution": "Some of these results are doubtful; see the notes after them.", "values": {"refractive_index_at_long_wavelengths": 1.59, "electronic_permittivity": 2.54, "refractive_index_at_589_nm": 1.61, "refractive_index_at_589_nm_by_polarisation": {"across c": 1.62, "along c": 1.6}, "birefringence_at_long_wavelengths": 0.012, "birefringence_at_589_nm": 0.015, "abbe_number": 41, "onset_of_direct_absorption_at_1_per_μm_eV": 5.65, "onset_above_band_gap_eV": 0.0, "onset_of_direct_absorption_at_10_per_μm_eV": 5.71, "direct_absorption_at_589_nm_per_μm": 0, "efficiency_of_an_ideal_solar_cell_0.5_μm_thick_by_direct_absorption_percent": 0.0}, "structure": {"cell": {"a": 3.984, "c": 7.974}, "sites": [["Na", "1a", 0, 0, 0], ["Tl", "1b", 0, 0, 0.5], ["Mg", "2h", 0.5, 0.5, 0.2424], ["F", "1c", 0.5, 0.5, 0], ["F", "1d", 0.5, 0.5, 0.5], ["F", "4i", 0, 0.5, 0.2342]], "relaxed_in": "r²SCAN", "starting_structure": "a calculated one, made by putting other elements into a structure from the Materials Project or the Crystallography Open Database and relaxing it with the learned potential PET-OMat"}, "ground_state": {"method": "r²SCAN", "program": "dft", "energy_above_hull_meV_per_atom": 27, "magnetic_order": "none"}, "notes_on_the_results": {"notes": ["Every transition is moved up by 0.63 eV, which makes the least direct gap 5.65 eV, as in HSE06. That is also its band gap.", "The transition across r²SCAN's least direct gap, at X, is allowed: its Kane energy 2|p|²/m is 4.09 eV, as a mean over polarisations (6.1 across c and 0.00 along c).", "Some polarisation reaches 1 per μm at 5.65 eV, and at 6.74 eV all of them do, a spread of 1.09 eV. By axis, it is first reached at 5.65 eV across c and 6.74 eV along c.", "Up to 13 eV, the mean ε₂, smoothed by 0.1 eV, has peaks of 3.1 at 7.4 eV, 2.3 at 8.2 eV, 2.4 at 9.1 eV and 1.0 at 12.2 eV.", "Spin–orbit coupling, which is left out, narrows the least direct gap by 0.29 eV, and may move the onsets by as much."]}, "run_times": {"this_property": ["HSE06 single point with band energies (10 atoms, 75 k-points, bands at 3 k-points): 10 s on 16 vCPUs (Intel Xeon).", "r²SCAN single point with independent-particle optics (10 atoms, 128 k-points, 71 bands, k·p interpolation between the k-points): 20 s on 4 vCPUs (Intel Xeon).", "r²SCAN single point with independent-particle optics (10 atoms, 128 k-points, 1 k-point for the optics, 19 empty bands): 8 s on 4 vCPUs (Intel Xeon).", "Together these used 4.5 vCPU-minutes."]}}